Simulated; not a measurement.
{"formula": "Sr4Pd3Ge", "space_group": "Pmm2", "property": "electric field gradients and quadrupole couplings", "method": {"name": "r²SCAN", "program": "our DFT code", "known_error": "In our tests on 74 crystals, 83 quadrupole couplings of various elements lay typically 10% from the measured ones, and within 25% four times in five, though small ones can be far off."}, "notes": ["The gradients are for atoms at rest. Vzz is the tensor's principal value of largest size. A coupling is the size of eQVzz/h, for the isotope's tabulated quadrupole moment Q (Stone, IAEA, INDC(NDS)-0833, 2021). A site's number counts its element's sites in the structure's order."], "caution": "Some of these results are doubtful; see the notes after them.", "values": {"sites": {"Sr1": {"Vzz_1e21_V_per_m2": 0.63, "asymmetry": 0.62, "isotope": "87Sr", "quadrupole_coupling_size_MHz": 4.65, "highest_NQR_line_MHz": 0.751}, "Sr2": {"Vzz_1e21_V_per_m2": 5.98, "asymmetry": 0.18, "isotope": "87Sr", "quadrupole_coupling_size_MHz": 44.1, "highest_NQR_line_MHz": 7.34}, "Sr3": {"Vzz_1e21_V_per_m2": -4.68, "asymmetry": 0.68, "isotope": "87Sr", "quadrupole_coupling_size_MHz": 34.5, "highest_NQR_line_MHz": 5.53}, "Sr4": {"Vzz_1e21_V_per_m2": -3.41, "asymmetry": 0.4, "isotope": "87Sr", "quadrupole_coupling_size_MHz": 25.2, "highest_NQR_line_MHz": 4.14}, "Pd1": {"Vzz_1e21_V_per_m2": 6.86, "asymmetry": 0.5, "isotope": "105Pd", "quadrupole_coupling_size_MHz": 110, "highest_NQR_line_MHz": 31.5}, "Pd2": {"Vzz_1e21_V_per_m2": 6.77, "asymmetry": 0.46, "isotope": "105Pd", "quadrupole_coupling_size_MHz": 108, "highest_NQR_line_MHz": 31.2}, "Pd3": {"Vzz_1e21_V_per_m2": -15.8, "asymmetry": 0.13, "isotope": "105Pd", "quadrupole_coupling_size_MHz": 252, "highest_NQR_line_MHz": 75.3}, "Ge": {"Vzz_1e21_V_per_m2": 2.18, "asymmetry": 0.89, "Vzz_axis": "along c", "isotope": "73Ge", "quadrupole_coupling_size_MHz": 10.3, "highest_NQR_line_MHz": 1.6}}}, "structure": {"cell": {"a": 4.455, "b": 4.545, "c": 11.216}, "sites": [["Sr", "1a", 0, 0, 0], ["Sr", "1b", 0, 0.5, 0.2893], ["Sr", "1c", 0.5, 0, 0.5077], ["Sr", "1d", 0.5, 0.5, 0.7796], ["Pd", "1a", 0, 0, 0.7135], ["Pd", "1b", 0, 0.5, 0.5722], ["Pd", "1c", 0.5, 0, 0.1888], ["Ge", "1d", 0.5, 0.5, 0.0933]], "relaxed_in": "r²SCAN", "starting_structure": "a calculated one from the Alexandria database"}, "ground_state": {"method": "r²SCAN", "program": "our DFT code", "energy_above_hull_meV_per_atom": 43, "magnetic_order": "none"}, "notes_on_the_results": {"notes": ["By Löwdin's projections, Ge's p orbital along the axis of Vzz holds 1.07 electrons, and the two across it 1.05 each on average. These counts move charge from anions to cations, so they compare only between sites with like neighbours, and to about 0.03 electron. In our tests an imbalance of under 0.2 electron followed the gradient poorly.", "The gradient at Pd1, Pd2 and Pd3 is what is left of large parts that cancel. In our repeats of gradients over 0.3 × 10²¹ V/m² that passed our other checks, our DFT code's and VASP's sizes differed by over a quarter at 3 of 36 sites of Pd and 12 of 55 of Pt.", "At Sr1, Sr2, Sr3, Sr4, Pd1, Pd2 and Pd3, a coarser mesh of k-points may change the gradient by up to a quarter, or by 0.04 × 10²¹ V/m² where it is small.", "Where the asymmetry is near 1, Vzz's sign and axis say little."]}, "run_times": {"this_property": ["Our DFT code, r²SCAN single point with electric field gradients, 2 runs (8 atoms): 25 s (840 k-points) and 41 s (1,690 k-points) on 16 vCPUs (AMD EPYC).", "Our DFT code, r²SCAN single point (8 atoms, 384 k-points): 61 s on 4 vCPUs (AMD EPYC).", "Together these used 22 vCPU-minutes."]}}